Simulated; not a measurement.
{"formula": "KBaInAs2", "space_group": "C2/m", "property": "electric field gradients and quadrupole couplings", "method": {"name": "r²SCAN+rVV10", "program": "our DFT code", "known_error": "In our tests on 74 crystals, 83 quadrupole couplings of various elements lay typically 10% from the measured ones, and within 25% four times in five, though small ones can be far off."}, "notes": ["The gradients are for atoms at rest. Vzz is the tensor's principal value of largest size. A coupling is the size of eQVzz/h, for the isotope's tabulated quadrupole moment Q (Stone, IAEA, INDC(NDS)-0833, 2021). A site's number counts its element's sites in the structure's order.", "Spin–orbit coupling is left out, which can move the gradients at and beside In. In our tests it moved some heavy elements' by next to nothing, and Bi's in Bi₂Se₃ by over half."], "caution": "Some of these results are doubtful; see the notes after them.", "values": {"sites": {"K": {"Vzz_1e21_V_per_m2": -2.33, "asymmetry": 0.18, "isotope": "39K", "quadrupole_coupling_size_MHz": 3.4, "highest_NQR_line_MHz": 1.71}, "Ba": {"Vzz_1e21_V_per_m2": 11.8, "asymmetry": 0.27, "isotope": "137Ba", "quadrupole_coupling_size_MHz": 67.6, "highest_NQR_line_MHz": 34.2}, "In": {"Vzz_1e21_V_per_m2": -5.02, "asymmetry": 0.25, "isotope": "115In", "quadrupole_coupling_size_MHz": 93.7, "highest_NQR_line_MHz": 15.5}, "As1": {"Vzz_1e21_V_per_m2": -15.3, "asymmetry": 0.9, "Vzz_axis": "at 88° to its shortest bond (to In)", "isotope": "75As", "quadrupole_coupling_size_MHz": 115, "highest_NQR_line_MHz": 64.8}, "As2": {"Vzz_1e21_V_per_m2": -23.0, "asymmetry": 0.09, "Vzz_axis": "along b", "isotope": "75As", "quadrupole_coupling_size_MHz": 173, "highest_NQR_line_MHz": 86.5}}}, "structure": {"cell": {"a": 17.326, "b": 4.551, "c": 9.447, "beta": 115.91}, "sites": [["K", "4i", 0.0806, 0, 0.4222], ["Ba", "4i", 0.2346, 0, 0.1879], ["In", "4i", 0.439, 0, 0.1028], ["As", "4i", 0.1245, 0, 0.8106], ["As", "4i", 0.3904, 0, 0.7882]], "relaxed_in": "r²SCAN+rVV10", "starting_structure": "a calculated one from the Alexandria database"}, "ground_state": {"method": "r²SCAN+rVV10", "program": "our DFT code", "energy_above_hull_meV_per_atom": 52, "magnetic_order": "none"}, "repeats": [{"of": "a calculation of field gradients", "report": ["Electric field gradients at As, by VASP in r²SCAN+rVV10, for the crystal at rest. Vzz is the tensor's principal value of largest size, in 10²¹ V/m², and η its asymmetry. C_Q is the size of eQVzz/h, for ⁷⁵As, which has spin 3/2 and Q = +311 mb. Every atom is held where it was in our DFT code's calculation of the field gradients.", "As1: Vzz = −14.6 at 88° to its shortest bond (to In) and η = 0.90, so ⁷⁵As has C_Q = 110 MHz and its NQR line at 62.0 MHz.", "As2: Vzz = −22.1 along b and η = 0.09, so ⁷⁵As has C_Q = 166 MHz and its NQR line at 83.1 MHz.", "Of these sites As2 counts, since its gradient is the largest.", "Vzz at other sites: K −2.28, Ba +11.6, In −4.96.", "Spin–orbit coupling is left out, which can move the gradients at and beside In.", "In our tests in r²SCAN, gradients of over 10²¹ V/m² differed between the two codes by 2.5% in the median, and by 14% or more at one site in ten.", "The number of sites follows from the structure, which the repeat holds, so it isn't checked."]}], "notes_on_the_results": {"notes": ["By Löwdin's projections, As1's p orbital along the axis of Vzz holds 1.51 electrons, and the two across it 1.25 each on average; As2's p orbital along the axis of Vzz holds 1.57 electrons, and the two across it 1.24 each on average. These counts move charge from anions to cations, so they compare only between sites with like neighbours, and to about 0.03 electron. In our tests such counts followed large changes of a gradient, but not always those of about 10%.", "Where the asymmetry is near 1, Vzz's sign and axis say little.", "The remaining notes are on the crystal's structure and ground state.", "The crystal's relaxation moved far from the starting structure.", "In r²SCAN+rVV10, a gap as narrow as this crystal's is often half the real one, or less."]}, "run_times": {"this_property": ["Our DFT code, r²SCAN+rVV10 single point with electric field gradients (10 atoms, 120 k-points): 13 s on 16 vCPUs (Intel Xeon).", "Our DFT code, r²SCAN+rVV10 single point (10 atoms, 120 k-points): 20 s on 16 vCPUs (Intel Xeon).", "Together these used 8.8 vCPU-minutes."]}}